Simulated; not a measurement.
{"formula": "AgVO2F2", "space_group": "P2_1/m", "property": "band gap", "method": {"name": "HSE06, without phonons or spin–orbit coupling, but for the values that name the coupling", "program": "dft", "known_error": "In our tests on 25 oxides of early transition metals to which it gave 2 to 4 eV, HSE06 missed the measured gap, mostly an edge of absorption, by 0.4 eV on average, and was usually too wide."}, "notes": ["HSE06's band edges were sought on its k-mesh, at points where the ground state's bands lie at or near their edges, and where its own levels pointed to a narrower gap. So a place that symmetry doesn't fix is usually taken from those bands, and is only rough.", "Coordinates of k are in the reciprocal axes of the conventional cell."], "values": {"band_gap_eV": 2.56, "gap_type": "indirect", "valence_top_at": "near k = (0, 0.27, 0.5)", "conduction_bottom_at": "zone-boundary point k = (0.5, 0, 0)", "least_direct_gap_eV": 2.64, "least_direct_gap_at": "near k = (0.25, 0, 0.37)", "band_gap_with_spin_orbit_eV": 2.51}, "structure": {"cell": {"a": 6.589, "b": 3.515, "c": 7.101, "beta": 107.29}, "sites": [["Ag", "2e", 0.1159, 0.25, 0.2529], ["V", "2e", 0.3678, 0.25, 0.7978], ["O", "2e", 0.2068, 0.25, 0.5789], ["O", "2e", 0.5908, 0.25, 0.1302], ["F", "2e", 0.1432, 0.25, 0.9201], ["F", "2e", 0.6196, 0.25, 0.7355]], "relaxed_in": "r²SCAN", "starting_structure": "a calculated one from the Open Quantum Materials Database"}, "ground_state": {"method": "r²SCAN", "program": "dft", "energy_above_hull_meV_per_atom": 9, "band_gap_eV": 1.31, "magnetic_order": "none"}, "notes_on_the_results": {"notes": ["The gap with spin–orbit coupling is HSE06's, less the 0.05 eV that the coupling takes from the gap in r²SCAN on this structure."]}, "run_times": {"this_property": ["HSE06 single point with band energies (12 atoms, 96 k-points, bands at 7 k-points): 28 s on 16 vCPUs (AMD EPYC).", "r²SCAN+SOC single point with band energies (12 atoms, 60 k-points, with a search for the band edges over many further k-points): 11 s on 16 vCPUs (AMD EPYC).", "Together these used 10 vCPU-minutes.", "Of these, the runs added for a study of the band edges with spin–orbit coupling (methods run: r²SCAN+SOC) used 2.9 vCPU-minutes.", "A calculation may also rest on runs that weren't added for it."]}}